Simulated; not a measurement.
{"formula": "LaAuSb2", "space_group": "P4/nmm", "property": "relaxed structure and ground state", "method": {"name": "LDA", "program": "dft", "in_general": "The crystal is relaxed with density functional theory in a plane-wave PAW code, using LDA, the local density approximation, with spin. DFT starts from a learned potential's guess (PET-MAD or PET-OMat) where that lies near the starting structure, and from the starting structure too where the guess goes far. A few collinear magnetic orders are tried wherever a moment survives, and the relaxation keeps the starting symmetry unless such an order lowers it. All this is at 0 K, for perfectly ordered crystals, without zero-point energy, spin–orbit coupling, a Hubbard U or long-range dispersion forces.", "caveats": ["Its PAW files were made for PBE, and in tests two programs' LDA formation energies typically differed by 0.01 eV per atom, and by 0.02 in oxides."]}, "structure": {"origin_choice": 2, "cell": {"a": 4.395, "c": 10.234}, "sites": [["La", "2c", 0.25, 0.25, 0.2528], ["Au", "2a", 0.75, 0.25, 0], ["Sb", "2b", 0.75, 0.25, 0.5], ["Sb", "2c", 0.25, 0.25, 0.8282]], "relaxed_in": "LDA", "starting_structure": "a measured one from the Crystallography Open Database", "before_relaxation": {"space_group": "P4/nmm", "origin_choice": 2, "cell": {"a": 4.436, "c": 10.432}, "sites": [["La", "2c", 0.25, 0.25, 0.2468], ["Au", "2a", 0.75, 0.25, 0], ["Sb", "2b", 0.75, 0.25, 0.5], ["Sb", "2c", 0.25, 0.25, 0.8306]]}}, "values": {"volume_Å3_per_atom": 24.71, "density_g_per_cm3": 9.73, "formation_energy_eV_per_atom": -0.811, "band_gap_eV": 0.0, "magnetic_order": "none"}, "measured": ["Measured at an unlisted temperature: a = 4.436 Å and c = 10.432 Å (Journal of Alloys and Compounds 245, 5, 1996; COD 1510213). The relaxed volume is 3.7% smaller. In the measured cell, the relaxed fractional coordinates put every atom within 0.07 Å of its measured place."], "notes_on_the_results": {"notes": ["Relaxed LaAuSb₂: space group P4/nmm, 8 atoms in the primitive cell, 24.71 Å³ per atom, 9.73 g/cm³", "Neighbours: La has 8 Sb (4 at 3.22 and 4 at 3.35 Å) and 4 Au at 3.39 Å [distorted cuboctahedron]. Au has 4 Sb at 2.81 Å, 4 Au at 3.11 Å and 4 La at 3.39 Å. Sb1 has 4 Sb at 3.11 Å and 4 La at 3.35 Å. Sb2 has 4 Au at 2.81 Å and 4 La at 3.22 Å.", "Formation energy: −0.811 eV per atom, from double hcp La (space group P6_3/mmc), fcc Au (space group Fm-3m) and rhombohedral Sb (space group R-3m).", "Magnetism: no moments. No lower state came from starting with parallel spins.", "Band gap (LDA): none, so it is a metal. The density of states at the Fermi level, averaged over about 0.1 eV, is 0.35 per eV per atom."]}, "run_times": {"this_calculation": ["LDA single point, 5 runs (8 atoms): from 5 s (75 k-points, spin-polarised) to 20 s (432 k-points) on 4 vCPUs, summing to 57 s.", "LDA relaxation (8 atoms, 196 k-points, 5 steps): 26 s on 4 vCPUs (Intel Xeon).", "LDA single point with band energies (8 atoms, 256 k-points, bands at 115 k-points): 12 s on 4 vCPUs (AMD EPYC).", "Together these used 6.3 vCPU-minutes."]}}